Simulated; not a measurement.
{"title": "On amorphous HfF₄, one Hf atom takes 4 I in exchange for the surface's halide", "sort": "ligand exchange", "process": "A model of a step in thermal atomic layer etching. Materials and reagents are varied systematically, so this pair needn't be a known or workable etch.", "surface": "amorphous HfF₄. The reacting atom is one of the top Hf atoms, chosen for its low coordination. It starts with 6 F as neighbours, of which 2 F are terminal.", "notation": "Each energy is that of its equation's right side less the left, so it's negative where energy is released. What isn't in square brackets is a gas.", "series": [{"series": "On fluorides and fluorinated surfaces, a metal atom takes 4 I in exchange for the surface's halide", "what_changes": "the surface", "here": "amorphous HfF₄"}, {"series": "On surfaces of HfF₄, a metal atom takes 4 I in exchange for the surface's halide", "what_changes": "the face or the site", "here": "amorphous HfF₄"}, {"series": "On amorphous HfF₄, one Hf atom takes 4 of an anionic ligand in exchange for the surface's halide", "what_changes": "the ligand", "here": "I"}, {"series": "On amorphous HfF₄, one Hf atom takes one I after another", "what_changes": "their number", "here": 4}, {"series": "On fluorides and fluorinated surfaces, a metal atom takes as many I as its valence", "what_changes": "the surface", "here": "amorphous HfF₄"}], "method": {"slab": "The slab is the lowest of 16 melts that were quenched within about 25 ps by the learned potential PET-MAD with D3(BJ). Both its sides were relaxed in r²SCAN+rVV10 before its lowest atoms were held. For this record DFT relaxed all but the 41 held atoms of the slab's 105 (Hf₂₁F₈₄), in a periodic cell of 11.80 by 11.80 Å at 90° (1.39 nm²) that is 30 Å high.", "dft": "Plane-wave PAW DFT in our DFT code, with a cutoff of 570 eV (around which the plane waves fade out), the Γ point alone, Gaussian smearing of 0.02 eV and a dipole correction. Each gas is one molecule in a box, at the same cutoff. Structures were converged on r²SCAN+rVV10's own forces, to 0.03 eV/Å unless a doubt says otherwise, by our optimiser, in which a learned potential only chooses the next point. Each energy is then a single point with a search for lower electronic states, magnetic ones included. The values in HSE06-D3(BJ), rev-vdW-DF2, RPBE and ωB97M-V are such single points on r²SCAN+rVV10's structures, and not those methods' own minima or saddles. RPBE has no dispersion term, so can put a state that dispersion binds, as it does a large adsorbed molecule, far too high.", "search": "Each changed surface was searched with the potential PET-MAD-S 1.6, learned from r²SCAN without spin, with D3(BJ) added, in 432 to 576 relaxations from random starts, short hot dynamics, ligands placed anew and hops of anions. Only forms in which every ligand is whole and bonded to the reacting atom, and no other metal atom has moved by over 1.6 Å, were counted. Those counts include a deeper search, from new starts and with more moves of anions, for the surface with 3 I on its Hf atom and 3 F fewer, the surface with 4 I on its Hf atom and 4 F fewer and the surface without its Hf atom and 4 F. Molecules' shapes and spins were searched with the learned potential OrbMol-v2. DFT relaxed the lowest one or few of each, and its own lowest is given. A lower form may exist."}, "known_errors": ["This sort missed our check against the temperatures at which chlorosilanes and TiCl₄ begin to etch fluoride powders, which tests only an order. Over 17 cases, the energy of an atom's whole removal from one flat face in r²SCAN+rVV10 put 28 of 38 like pairs (74%) in the measured order, where the mark was 75% and chance gives 50%. Those cases rest on seven slabs, and no other ligand or sort of surface was tested.", "A search with twice the effort and another seed led DFT to a form of one of the changed surfaces over 0.1 eV lower in 11 of 46 repeated cases (by up to 1.33 eV). Those repeats were made without any deeper search. On halides, slabs with 1.5 to 2.1 times the atoms changed 12 cases' energies by 0.076 eV on average (2.1% of their mean size), and by at most 0.22. VASP, on the same structures and where it found the same total moments, changed 26 cases' energies by 0.035 eV on average (1.3% of their mean size), and by at most 0.18. A finer k-mesh changed 24 cases' energies by 0.007 eV on average (0.2% of their mean size), and by at most 0.08.", "With two or more ligands on the atom, one search alone can miss a far lower form. ", "Molecules and crystals passed our check of the changes between like cases, against measured or tabulated enthalpies, which include the vibrations that these energies lack. r²SCAN+rVV10's mean errors, with their shares of the enthalpies' mean size, were 0.17 eV (5%) for 19 sublimations of halides, 0.10 eV (9%) for 13 gaseous dimers and adducts, 0.31 eV (33%) for 9 gas reactions that each exchange two to four F for Cl (half of it from InF₃ alone) and 0.33 eV (35%) for 4 reactions that form gaseous acetylacetonates. In the first two groups its values mostly lie above the enthalpies. On r²SCAN+rVV10's structures the four shares were 4, 8, 50 and 52% in HSE06-D3(BJ); 11, 10, 39 and 46% in rev-vdW-DF2; 43, 42, 41 and 53% in RPBE; 4, 5, 35 and 24% in ωB97M-V.", "Energies are electronic ones, extrapolated to no smearing, with no zero-point, thermal or entropy terms and no spin–orbit coupling. They hold for this slab and coverage, and the slab's size wasn't varied for this case.", "These are differences between minima. No barrier was calculated, nor any decomposition of the ligands, and each gas is the one written molecule, though some would condense or form larger ones."], "doubts": ["An amorphous surface has many unlike sites, and this is one site of one small model."], "values": [{"quantity": "energy to take up the last ligand from its acid", "definition": "[the surface with 3 I on its Hf atom and 3 F fewer] + HI → [the surface with 4 I on its Hf atom and 4 F fewer] + HF", "eV": {"r²SCAN+rVV10": 1.16, "HSE06-D3(BJ)": 0.79, "rev-vdW-DF2": 1.02, "RPBE": 0.99, "ωB97M-V": 1.1}, "agreement": "The 4 methods with dispersion agree on the sign, and span 0.37 eV, or 32% of r²SCAN+rVV10's value. RPBE, without dispersion, has the same sign as r²SCAN+rVV10."}, {"quantity": "energy for the atom to leave with its ligands", "definition": "[the surface with 4 I on its Hf atom and 4 F fewer] → [the surface without its Hf atom and 4 F] + HfI₄", "eV": {"r²SCAN+rVV10": 1.76, "HSE06-D3(BJ)": 1.95, "rev-vdW-DF2": 1.15, "RPBE": -1.09, "ωB97M-V": 1.99}, "agreement": "The 4 methods with dispersion agree on the sign, and span 0.84 eV, or 48% of r²SCAN+rVV10's value. RPBE, without dispersion, has the opposite sign to r²SCAN+rVV10."}, {"quantity": "energy for the atom to leave as its plain halide", "definition": "[the starting surface] → [the surface without its Hf atom and 4 F] + HfF₄", "eV": {"r²SCAN+rVV10": 3.0, "HSE06-D3(BJ)": 2.72, "rev-vdW-DF2": 2.23, "ωB97M-V": 3.05}}, {"quantity": "energy of the whole removal from this site", "definition": "[the starting surface] + 4 HI → [the surface without its Hf atom and 4 F] + HfI₄ + 4 HF", "eV": {"r²SCAN+rVV10": 4.3, "HSE06-D3(BJ)": 3.55, "rev-vdW-DF2": 3.66, "RPBE": 2.19, "ωB97M-V": 4.42}, "agreement": "The 4 methods with dispersion agree on the sign, and span 0.87 eV, or 20% of r²SCAN+rVV10's value. RPBE, without dispersion, has the same sign as r²SCAN+rVV10."}, {"quantity": "energy to take up the last ligand from another reagent", "definition": "[the surface with 3 I on its Hf atom and 3 F fewer] + SiI₄ → [the surface with 4 I on its Hf atom and 4 F fewer] + SiFI₃", "eV": {"r²SCAN+rVV10": 0.59, "HSE06-D3(BJ)": 0.42, "rev-vdW-DF2": 0.51, "RPBE": 0.5, "ωB97M-V": 0.53}, "agreement": "The 4 methods with dispersion agree on the sign, and span 0.17 eV, or 29% of r²SCAN+rVV10's value. RPBE, without dispersion, has the same sign as r²SCAN+rVV10."}, {"quantity": "energy of the whole removal from this site by that reagent", "definition": "[the starting surface] + 4 SiI₄ → [the surface without its Hf atom and 4 F] + HfI₄ + 4 SiFI₃", "eV": {"r²SCAN+rVV10": 2.02, "HSE06-D3(BJ)": 2.05, "rev-vdW-DF2": 1.65, "ωB97M-V": 2.12}}], "notes": ["In the search for the surface with 3 I on its Hf atom and 3 F fewer, the learned potential met a form 0.34 eV below its own lowest, in which a ligand was no longer bonded to the reacting atom, and which DFT didn't calculate. That form was passed over, so the state may be metastable.", "In the search for the surface with 4 I on its Hf atom and 4 F fewer, the learned potential met a form 0.63 eV below its own lowest, in which a ligand was no longer bonded to the reacting atom, and which DFT didn't calculate. That form was passed over, so the state may be metastable."], "states": {"about": "All of these are r²SCAN+rVV10's, unless a key names another method. An atom's number is its place in the cell, and a bonded neighbour is any atom within about 1.3 times the sum of the covalent radii. A slab's gap and edges are those of the whole thin slab at its k-points, surface states and underside included, so they aren't the material's own. Where a molecule has no bound empty level, its LUMO is a state of its box. The dipole is the whole cell's, and is positive where its positive end is on top. Numbers differ from state to state. Positions are those of the reacting atom, its ligands and their bonded neighbours, or of the atoms around a vacancy, with the vacuum along +z.", "each": [{"state": "the starting surface", "formula": "Hf₂₁F₈₄", "bonded_neighbours_Å": {"Hf101": "F58 1.88, F29 1.88, F81 2.06, F43 2.08, F40 2.08, F64 2.14"}, "bonds_that_tie_it_to_the_surface_Å": {"Hf101": [2.06, 2.08, 2.08, 2.14]}, "bader_charges_e": {"Hf101": 2.89}, "gap_eV": {"r²SCAN+rVV10": 6.51, "HSE06-D3(BJ)": 8.09}, "band_edges_from_the_vacuum_eV": {"r²SCAN+rVV10": {"highest_filled": -10.42, "lowest_empty": -3.9}, "HSE06-D3(BJ)": {"highest_filled": -11.54, "lowest_empty": -3.45}}, "dipole_e_Å": 0.31, "positions_Å": "F29 11.54 6.23 16.30; F40 10.16 8.56 15.70; F43 10.86 7.35 13.63; F58 8.60 5.91 16.45; F64 8.46 6.97 13.86; F81 10.44 4.86 14.20; Hf101 9.96 6.53 15.32"}, {"state": "the surface with 3 I on its Hf atom and 3 F fewer", "formula": "Hf₂₁I₃F₈₁", "other_starts_relaxed_by_dft_lie_higher_by_eV": [0.5, 0.55, 0.64], "bonded_neighbours_Å": {"Hf98": "F78 2.05, F61 2.11, F42 2.18, I104 2.67, I105 2.71, I103 2.88"}, "bonds_that_tie_it_to_the_surface_Å": {"Hf98": [2.05, 2.11, 2.18]}, "ligands'_bonds_to_metal_atoms_Å": ["I: I103–Hf87 2.99, I103–Hf98 2.88", "I: I104–Hf98 2.67", "I: I105–Hf98 2.71"], "rise_from_its_starting_place_Å": 0.11, "bader_charges_e": {"Hf98": 2.42, "I103": -0.52, "I104": -0.45, "I105": -0.49, "sum over the ligands": -1.46}, "gap_eV": {"r²SCAN+rVV10": 3.46, "HSE06-D3(BJ)": 4.21}, "dipole_e_Å": 0.45}, {"state": "the surface with 4 I on its Hf atom and 4 F fewer", "formula": "Hf₂₁I₄F₈₀", "other_starts_relaxed_by_dft_lie_higher_by_eV": [0.06, 0.06, 0.48], "bonded_neighbours_Å": {"Hf97": "F41 2.13, F61 2.18, I104 2.67, I102 2.72, I103 2.84, I105 2.91"}, "bonds_that_tie_it_to_the_surface_Å": {"Hf97": [2.13, 2.18]}, "ligands'_bonds_to_metal_atoms_Å": ["I: I102–Hf97 2.72", "I: I103–Hf85 3.08, I103–Hf97 2.84", "I: I104–Hf97 2.67", "I: I105–Hf86 3.06, I105–Hf97 2.91"], "rise_from_its_starting_place_Å": 0.66, "bader_charges_e": {"Hf97": 2.28, "I102": -0.49, "I103": -0.5, "I104": -0.44, "I105": -0.52, "sum over the ligands": -1.95}, "gap_eV": {"r²SCAN+rVV10": 2.94, "HSE06-D3(BJ)": 3.68}, "band_edges_from_the_vacuum_eV": {"r²SCAN+rVV10": {"highest_filled": -7.01, "lowest_empty": -4.07}, "HSE06-D3(BJ)": {"highest_filled": -7.41, "lowest_empty": -3.73}}, "dipole_e_Å": 0.29, "positions_Å": "F41 10.59 8.07 14.56; F61 8.43 7.02 14.02; Hf85 11.34 4.00 12.48; Hf86 11.44 9.99 14.89; Hf97 9.38 7.03 15.98; I102 11.56 6.97 17.61; I103 10.03 4.36 15.25; I104 7.39 6.27 17.58; I105 9.00 9.82 16.73"}, {"state": "HI", "formula": "HI", "bonded_neighbours_Å": {"H1": "I2 1.61"}, "bader_charges_e": {"H1": -0.06, "I2": 0.06}}, {"state": "HF", "formula": "HF", "bonded_neighbours_Å": {"H1": "F2 0.92"}, "bader_charges_e": {"H1": 0.72, "F2": -0.72}}, {"state": "the surface without its Hf atom and 4 F", "formula": "Hf₂₀F₈₀", "other_starts_relaxed_by_dft_lie_higher_by_eV": [0.06, 0.06, 0.12, 0.28], "bonded_neighbours_Å": {"F39": "Hf86 2.06, Hf93 2.19", "F60": "Hf91 1.89", "Hf86": "F40 1.87, F39 2.06, F75 2.07, F38 2.09, F29 2.10, F41 2.11, F4 2.19", "Hf85": "F17 2.03, F23 2.03, F69 2.04, F49 2.05, F10 2.07, F77 2.08, F63 2.14", "Hf91": "F60 1.89, F30 1.95, F72 2.06, F28 2.10, F66 2.12, F59 2.15, F26 2.18", "F54": "Hf88 1.89", "F77": "Hf85 2.08, Hf99 2.17", "Hf88": "F34 1.89, F54 1.89, F79 2.11, F19 2.13, F64 2.19, F72 2.19, F8 2.30"}, "gap_eV": {"r²SCAN+rVV10": 6.17, "HSE06-D3(BJ)": 7.77}, "dipole_e_Å": 0.2, "positions_Å": "F39 10.83 -3.71 14.05; F54 17.35 -6.09 15.37; F60 8.37 -4.95 13.74; F77 12.93 -8.37 13.70; Hf85 11.38 -7.84 12.42; Hf86 11.46 -1.85 14.67; Hf88 15.67 -5.58 14.66; Hf91 7.07 -4.49 12.45"}, {"state": "HfI₄", "formula": "HfI₄", "bonded_neighbours_Å": {"Hf1": "I3 2.66, I4 2.66, I2 2.66, I5 2.66"}, "bader_charges_e": {"Hf1": 2.0, "I2": -0.5, "I3": -0.5, "I4": -0.5, "I5": -0.5}, "homo_lumo_gap_eV": {"r²SCAN+rVV10": 3.94, "HSE06-D3(BJ)": 4.58}, "positions_Å": "Hf1 8.46 7.67 7.66; I2 9.87 6.03 6.10; I3 6.13 6.53 8.25; I4 9.81 8.14 9.90; I5 8.03 9.96 6.37"}, {"state": "HfF₄", "formula": "HfF₄", "bonded_neighbours_Å": {"Hf1": "F5 1.89, F2 1.89, F4 1.89, F3 1.89"}, "bader_charges_e": {"Hf1": 2.78, "F5": -0.69}}, {"state": "SiI₄", "formula": "SiI₄", "bonded_neighbours_Å": {"Si1": "I5 2.44, I3 2.44, I2 2.44, I4 2.44"}, "bader_charges_e": {"Si1": 2.04, "I5": -0.51}}, {"state": "SiFI₃", "formula": "SiI₃F", "bonded_neighbours_Å": {"Si1": "F2 1.58, I5 2.42, I3 2.42, I4 2.42"}, "bader_charges_e": {"Si1": 2.5, "F2": -0.87, "I5": -0.54}}]}, "run_times": ["r²SCAN+rVV10 relaxation in our DFT code, with the learned potential PET-MAD choosing the steps, 20 runs (100 to 105 atoms): 50 to 183 s each on 16 vCPUs (AMD EPYC, Intel Xeon).", "r²SCAN+rVV10 single point in our DFT code, with a search for lower electronic states, 20 runs (100 to 105 atoms): 89 to 973 s each on 16 vCPUs (AMD EPYC, Intel Xeon).", "search for low forms with the learned potential PET-MAD and D3(BJ), 11 runs (100 to 105 atoms): 902 to 5,859 s each on 16 vCPUs (AMD EPYC, Intel Xeon).", "search for low forms with the learned potential PET-MAD and D3(BJ) (105 atoms): 1,984 s on 32 vCPUs (AMD EPYC).", "rev-vdW-DF2 single point in our DFT code, with a search for lower electronic states, 5 runs (100 to 105 atoms): 50 to 255 s each on 16 vCPUs (AMD EPYC, AMD EPYC 9755, Intel Xeon).", "RPBE single point in our DFT code, with a search for lower electronic states, 5 runs (100 to 105 atoms): 32 to 88 s each on 16 vCPUs (AMD EPYC, Intel Xeon).", "HSE06-D3(BJ) single point in our DFT code, with a search for lower electronic states (105 atoms): 20 s on one H200.", "ωB97M-V single point in our DFT code, with a search for lower electronic states (105 atoms): 47 s on one H200.", "HSE06-D3(BJ) single point in our DFT code, with a search for lower electronic states, 2 runs (105 atoms): 22 to 29 s each on one H100.", "ωB97M-V single point in our DFT code, with a search for lower electronic states, 2 runs (105 atoms): 47 to 48 s each on one H100.", "search for a molecule's low forms with the learned potential OrbMol-v2, 6 runs (2 to 5 atoms): 9 to 16 s each on 8 vCPUs (AMD EPYC, Intel Xeon).", "r²SCAN+rVV10 relaxation of a molecule in our DFT code, with the learned potential OrbMol-v2 choosing the steps, 6 runs (2 to 5 atoms): 12 to 40 s each on 16 vCPUs (AMD EPYC).", "r²SCAN+rVV10 single point of a molecule in our DFT code, with a search for lower electronic states, 6 runs (2 to 5 atoms): 32 to 85 s each on 8 vCPUs (AMD EPYC).", "rev-vdW-DF2 single point of a molecule in our DFT code, with a search for lower electronic states, 6 runs (2 to 5 atoms): 18 to 52 s each on 8 vCPUs (AMD EPYC).", "RPBE single point of a molecule in our DFT code, with a search for lower electronic states, 6 runs (2 to 5 atoms): 9 to 27 s each on 8 vCPUs (AMD EPYC).", "HSE06-D3(BJ) single point of a molecule in our DFT code, with a search for lower electronic states, 2 runs (2 atoms): 19 to 23 s each on 8 vCPUs (AMD EPYC).", "ωB97M-V single point of a molecule in our DFT code, with a search for lower electronic states, 2 runs (2 atoms): 66 to 90 s each on 8 vCPUs (AMD EPYC).", "HSE06-D3(BJ) single point in our DFT code, with a search for lower electronic states, 2 runs (100 atoms): 699 to 877 s each on 16 vCPUs (Intel Xeon).", "ωB97M-V single point in our DFT code, with a search for lower electronic states, 2 runs (100 atoms): 3,264 to 3,282 s each on 16 vCPUs (Intel Xeon).", "HSE06-D3(BJ) single point of a molecule in our DFT code, with a search for lower electronic states, 4 runs (5 atoms): 11 to 17 s each on one H200.", "ωB97M-V single point of a molecule in our DFT code, with a search for lower electronic states, 3 runs (5 atoms): 18 to 20 s each on one H200.", "ωB97M-V single point of a molecule in our DFT code, with a search for lower electronic states (5 atoms): 17 s on one H100."]}